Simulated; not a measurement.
{"formula": "BaSrPdAl", "space_group": "R3m", "property": "orbital make-up of the electronic states", "method": {"name": "r²SCAN+rVV10, with Löwdin's projections of the states", "program": "our DFT code", "known_error": "In our tests on 61 crystals, our DFT code and VASP agreed within 0.05 eV on a centre and 1 point on a share nine times in ten, but another choice of orbitals often changes a share by 10 to 60% of itself, and typically moves a centre by 0.1 eV, or by 0.3 for an early metal's d and 0.7 for a metal's p."}, "notes": ["Our DFT code projects the states on free atoms' orbitals, made orthogonal by Löwdin's method, and our own script averages over energy, so counts and shares are approximate.", "A shell's centre is the mean energy of the middle 80% of its filled states, over all its element's atoms, and its marks are the means around their 10% and 90% points. Its count includes its share of the bonds, so a formally empty shell has one too.", "Energies are from the Fermi level, and states are counted down to −12 eV, or −17 for Ba 5p and Al 3p. A shell may have gaps between its marks, so its centre is a mean and needn't be a level. Weight in a distant band can pull a mark far out, and the centre too.", "Densities of states are of both spins, and are converged to about 5%, except beside narrow peaks and in dips. Those at the Fermi level are averaged over about 0.1 eV, so beside a steep edge they take in its tail.", "The rest of the states lies in shells that aren't named, such as most elements' outer s, or in no orbital, as between the atoms. Most metals' empty p shells aren't projected on, so their neighbours' counts and shares take in part of that weight.", "The empty d shells of Ba and Sr are projected on for the shares, and not for the counts.", "The d shells of Ba and Sr are wide enough to take in part of the neighbours' states, so their weight at the Fermi level can be too high.", "These states are calculated without spin–orbit coupling, which would split Ba 5p."], "caution": "The crystal's structure or ground state is in some doubt; see the notes after the results.", "values": {"filled_shells": {"Ba 5p": {"electrons_per_atom": 6.0, "centre_eV": -14.24, "lower_mark_eV": -14.5, "upper_mark_eV": -14.1}, "Pd 4d": {"electrons_per_atom": 9.5, "centre_eV": -3.31, "lower_mark_eV": -4.1, "upper_mark_eV": -2.6}, "Al 3p": {"electrons_per_atom": 2.5, "centre_eV": -1.97, "lower_mark_eV": -4.2, "upper_mark_eV": -0.2}}, "states_at_the_fermi_level_per_eV_per_atom": 0.67, "mean_states_per_eV_per_atom_in_ranges_from_the_fermi_level": {"−1.5 to 0 eV": 0.55, "−0.3 to 0 eV": 0.8, "0 to 0.3 eV": 0.87, "0 to 1.5 eV": 1.01}, "shares_at_the_fermi_level_percent": {"Al 3p": 27, "Ba 5d": 27, "Sr 4d": 18, "Pd 4d": 6, "the rest": 21}, "states_at_the_fermi_level_per_eV_per_atom_of_its_element": {"Ba 5d": 0.73, "Sr 4d": 0.49, "Pd 4d": 0.17, "Al 3p": 0.73}}, "structure": {"cell": {"a": 4.41, "c": 25.624}, "sites": [["Ba", "3a", 0, 0, 0], ["Sr", "3a", 0, 0, 0.1744], ["Pd", "3a", 0, 0, 0.7581], ["Al", "3a", 0, 0, 0.4239]], "relaxed_in": "r²SCAN+rVV10", "starting_structure": "a calculated one from the Alexandria database"}, "ground_state": {"method": "r²SCAN+rVV10", "program": "our DFT code", "energy_above_hull_meV_per_atom": 52, "magnetic_order": "ferromagnetic", "kind_of_order_is_decided_in_this_method": false}, "notes_on_the_results": {"notes": ["Within 1.5 eV of the Fermi level the density of states, per eV and atom and averaged over about 0.1 eV, is highest (1.24) at +1.20 eV. Within 1.5 eV of the Fermi level it is lowest (0.29) at −1.25 eV.", "The remaining notes are on the crystal's structure and ground state.", "The magnetic order is undecided, since no order with opposed spins was tried. DFT often gives a metal weak moments that the real one lacks, so this one's may not be real."]}, "run_times": {"this_property": ["Our DFT code, r²SCAN+rVV10 single point with density of states, 2 runs (4 atoms, 10×10×10 k-mesh, 17×17×17 k-mesh for the density of states, spin-polarised): 63 to 75 s each on 16 vCPUs (AMD EPYC).", "Of these, the runs added for the analysis of the shells (methods run: r²SCAN+rVV10) used 17 vCPU-minutes.", "Of these, the runs added for the analysis of the Fermi level (methods run: r²SCAN+rVV10) used 20 vCPU-minutes.", "A calculation may also rest on runs that weren't added for it."]}}